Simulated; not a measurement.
{"formula": "La3Bi2Se", "space_group": "P-3m1", "property": "relaxed structure and formation energy", "method": {"name": "r²SCAN+rVV10", "program": "dft", "known_error": "On compounds with a large volume per atom in our tests, it missed measured formation enthalpies by 0.06 eV per atom and volumes by 1.7% on average. Its competing phases and elements may have used any of our builds. Put on one zero, their energies agreed within 0.13 meV per atom in nine of ten, but about one magnetic run in fifty ended in another state."}, "notes": ["A learned potential took the relaxation's first steps, and DFT finished it. No distortion of lower symmetry was looked for, except any that an order of spins or orbitals brings, so the crystal may be unstable against one.", "The values with spin–orbit coupling rest on a further run, with no atom moved. All the others leave it out.", "The hull is built from a list of measured and predicted phases of these elements, in the same method. Most of those were relaxed by a learned potential and then loosely by DFT, which in a few left the potential's cell as it was.", "Without spin–orbit coupling, which lowers free atoms of Tl, Pb, Bi and Po, the cohesive energy is too high.", "The states at the Fermi level are averaged over about 0.1 eV.", "A label such as La1 counts that element's sites, in the structure's order.", "The formation energy is relative to double hcp La, rhombohedral Bi and trigonal Se.", "Our list of phases has no other structure of this formula, so none was compared."], "values": {"formation_energy_eV_per_atom": -1.612, "energy_above_hull_meV_per_atom": 16, "cohesive_energy_eV_per_atom": 5.03, "band_gap_eV": 0.0, "states_at_fermi_level_per_eV_per_atom": 0.36, "unenhanced_sommerfeld_coefficient_mJ_per_K2_per_mol_of_atoms": 0.84, "density_g_per_cm3": 7.55, "volume_Å3_per_atom": 33.48, "magnetic_order": "none", "formation_energy_with_spin_orbit_eV_per_atom": -1.603, "band_gap_with_spin_orbit_eV": 0.0, "states_at_fermi_level_with_spin_orbit_per_eV_per_atom": 0.37, "dimensions_of_bonding": 3, "is_polar": false, "nearest_neighbours_Å": {"La–Se": 3.13, "La–Bi": 3.26}, "neighbours": {"La1": "6 Bi at 3.28 Å [octahedron]", "La2": "3 Se at 3.13 Å and 3 Bi at 3.26 Å", "Bi": "6 La (3 at 3.26 and 3 at 3.28 Å) [octahedron]", "Se": "6 La at 3.13 Å [SeLa₆ octahedron, angles 86 to 94°]"}, "lowest_mixture_of_other_formulas": [{"formula": "LaBi", "space_group": "Fm-3m", "share_of_atoms": 0.667, "formation_energy_eV_per_atom": -1.305, "structure_is_from": "the Materials Project"}, {"formula": "LaSe", "space_group": "Fm-3m", "share_of_atoms": 0.333, "formation_energy_eV_per_atom": -2.274, "structure_is_from": "the Materials Project"}], "energy_above_that_mixture_meV_per_atom": 16}, "structure": {"cell": {"a": 4.565, "c": 11.129}, "sites": [["La", "1a", 0, 0, 0], ["La", "2d", "1/3", "2/3", 0.3482], ["Bi", "2d", "1/3", "2/3", 0.8245], ["Se", "1b", 0, 0, 0.5]], "relaxed_in": "r²SCAN+rVV10", "before_relaxation": {"source": "a calculated one from the Open Quantum Materials Database", "space_group": "P-3m1", "cell": {"a": 4.565, "c": 11.193}, "sites": [["La", "1a", 0, 0, 0], ["La", "2d", "1/3", "2/3", 0.3505], ["Bi", "2d", "1/3", "2/3", 0.8244], ["Se", "1b", 0, 0, 0.5]]}}, "notes_on_the_results": {"notes": ["Through its 3 Se, La2 shares edges with 3 La, and corners with 9 La (La–Se–La 94 to 180°). That count leaves out Bi.", "The relaxed crystal is itself among the listed phases, one from OQMD.", "No lower state came from starting with parallel spins."]}, "run_times": {"relaxation_and_ground_state": ["The learned potential PET-MAD, first guess at the structure, which DFT may not use (6 atoms): 11 s on 4 vCPUs (AMD EPYC).", "r²SCAN+rVV10 single point, 5 runs (6 atoms): from 5 s (243 k-points, light settings) to 31 s (605 k-points) on 4 vCPUs, summing to 81 s.", "r²SCAN+rVV10 relaxation (6 atoms, 243 k-points, 4 steps): 7 s on 16 vCPUs (AMD EPYC).", "r²SCAN+rVV10 single point with band energies (6 atoms, 243 k-points, bands at 139 k-points): 14 s on 4 vCPUs (AMD EPYC).", "r²SCAN+rVV10 single point with density of states (6 atoms, 144 k-points, 1,152-point k-mesh for the density of states): 11 s on 4 vCPUs (Intel Xeon 6975P-C).", "r²SCAN+rVV10+SOC single point with density of states (6 atoms, 144 k-points, 1,152-point k-mesh for the density of states): 16 s on 16 vCPUs (AMD EPYC).", "Together these used 14 vCPU-minutes."]}}